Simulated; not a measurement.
{"material": "amorphous Al₂O₃ on GaSb", "family": "amorphous insulators on silicon, germanium and other cubic channels", "design": {"channel": "GaSb", "host": "Al", "guest": "Al", "share": 0.2, "nitrogen": 0}, "what": "one periodic stack of amorphous Al₂O₃ and GaSb(001), with two interfaces", "formula": "Al74Ga48O123Sb40", "method": "A stack is periodic, with two abrupt interfaces on GaSb(001), and has no native oxide, interlayer, hydrogen or fixed charge. Both of the channel's faces end in Ga. The insulator has just enough extra anions to take the electrons of the faces' cut bonds. The insulator was melted and quenched between the faces by the learned potential PET-MAD, with every mass set to 25 u, under restraints that keep the channel whole, its back bonds free of anions, the anions apart and the film unpolarised. Then r²SCAN relaxed it for up to about eight steps at one k-point, with the channel's inner planes held, and lined up the two sides by the potentials at their atoms. The insulator's edges are medians over 6 cells of the glass alone, which PET-MAD quenched and r²SCAN relaxed. They are from PBE0 with 1/ε∞ of exact exchange, in one snapshot of PET-MAD's zero-point and 300 K vibrations. The channel's edges are HSE06's at r²SCAN's lattice, with the valence edge raised as spin–orbit coupling raises r²SCAN's. The code is our DFT code, but for the channel's lattice and spin–orbit shift and the glass's ε∞, which are VASP's.", "check_against_measurements": {"summary": "This method failed its check, against internal photoemission from one group on 12 channels and photoemission from seven groups on silicon. Between channels, a change in the insulator's conduction edge over the channel's valence edge was 0.68 eV off (root mean square), where 0.5 was allowed and predicting no change gives 0.70. A change of insulator was 0.69 eV off for electrons, against 0.64, and 0.87 for holes, against 0.92. Without silica, both were about twice as far off as predicting no change. Against internal photoemission, the conduction edges of insulators other than silica lay 0.5 eV too low on silicon, on average, and 0.5 eV too high on germanium. Barriers for holes were 0.7 eV too high on average, and Al₂O₃'s and HfO₂'s on silicon 0.9 to 2.3 eV too high. Nine of the alloy channels weren't compared, SiGe among them. The channel's gap, which the barrier for electrons subtracts, is unchecked, as are the density, the permittivity and the bonds.", "properties": {}}, "caveats": ["The potential feels no long-range field, and it sets where the ions near the interface end up, and so the interface's dipole. Melting eight pairs again in r²SCAN moved their mean barriers by up to 0.7 eV, and the standard errors leave that out.", "A stack has a gap if r²SCAN gives it over 0.3 eV at its one k-point. The others are averaged in, and the mean is unsound if they are the majority.", "By our own rule, a cell is partly crystallised if its cations' strongest Bragg peak is over half a perfect crystal's. Glassy ones have 0.15 to 0.4 of it, and some lie between.", "The hybrid's gaps of these glasses can miss those of real films by about 2 eV either way. Silica's is 9.9 eV against a measured 8.9 (Afanas'ev and Stesmans, 2000)."], "against_photoemission": "In this design's mean, the insulator's conduction edge over the channel's valence edge is 0.17 eV below one group's measured value, and the barrier for holes is 1.37 eV above what follows from that group's gap of the insulator.", "this_stack": {"electron_barrier_ev": 2.595, "hole_barrier_ev": 4.139, "r2scan_gap_at_one_k_point_ev": 0.853}, "mean_of_all_stacks": {"electron_barrier_ev": 2.362, "hole_barrier_ev": 4.372, "percent_with_a_gap": 100.0}, "partly_crystallised": false, "strongest_bragg_peak_of_the_cations": 0.154, "mean_atom_of_the_channel_faces": {"bonds_to_insulator_anions": 2.0, "bonds_to_insulator_cations": 0.438, "bonds_along_the_face": 0.125, "share_with_under_four_bonds": 0.062}, "largest_force_left_ev_angstrom": 0.074, "quench_ps": 13.8, "structure_from_learned_potential": {"lattice_angstrom": [[12.272, 0.0, 0.0], [0.0, 12.272, 0.0], [0.0, 0.0, 32.894]], "sites_fractional": [["Ga", 0.0269, 0.0153, 0.4642], ["Ga", 0.2088, 0.2187, 0.4676], ["Ga", 0.99, 0.4976, 0.4594], ["Ga", 0.2368, 0.7105, 0.4581], ["Ga", 0.5247, 0.0156, 0.4734], ["Ga", 0.7918, 0.2683, 0.4616], ["Ga", 0.4846, 0.4574, 0.469], ["Ga", 0.7504, 0.7657, 0.4816], ["Sb", 0.1262, 0.3724, 0.418], ["Sb", 0.3743, 0.1242, 0.4269], ["Sb", 0.1324, 0.8712, 0.4202], ["Sb", 0.3835, 0.6081, 0.4135], ["Sb", 0.6302, 0.3657, 0.4208], ["Sb", 0.8782, 0.1123, 0.4183], ["Sb", 0.6189, 0.8663, 0.4252], ["Sb", 0.8658, 0.6416, 0.4241], ["Ga", 0.9985, 0.2478, 0.3731], ["Ga", 0.2546, 0.0008, 0.3747], ["Ga", 0.9994, 0.7533, 0.3743], ["Ga", 0.2471, 0.4961, 0.3711], ["Ga", 0.4962, 0.2462, 0.3749], ["Ga", 0.7429, 0.9923, 0.3746], ["Ga", 0.4962, 0.7495, 0.3727], ["Ga", 0.7493, 0.5048, 0.3754], ["Sb", 0.125, 0.125, 0.3264], ["Sb", 0.375, 0.375, 0.3264], ["Sb", 0.125, 0.625, 0.3264], ["Sb", 0.375, 0.875, 0.3264], ["Sb", 0.625, 0.125, 0.3264], ["Sb", 0.875, 0.375, 0.3264], ["Sb", 0.625, 0.625, 0.3264], ["Sb", 0.875, 0.875, 0.3264], ["Ga", 0.0, 0.0, 0.2798], ["Ga", 0.25, 0.25, 0.2798], ["Ga", 0.0, 0.5, 0.2798], ["Ga", 0.25, 0.75, 0.2798], ["Ga", 0.5, 0.0, 0.2798], ["Ga", 0.75, 0.25, 0.2798], ["Ga", 0.5, 0.5, 0.2798], ["Ga", 0.75, 0.75, 0.2798], ["Sb", 0.125, 0.375, 0.2332], ["Sb", 0.375, 0.125, 0.2332], ["Sb", 0.125, 0.875, 0.2332], ["Sb", 0.375, 0.625, 0.2332], ["Sb", 0.625, 0.375, 0.2332], ["Sb", 0.875, 0.125, 0.2332], ["Sb", 0.625, 0.875, 0.2332], ["Sb", 0.875, 0.625, 0.2332], ["Ga", 0.0, 0.25, 0.1865], ["Ga", 0.25, 0.0, 0.1865], ["Ga", 0.0, 0.75, 0.1865], ["Ga", 0.25, 0.5, 0.1865], ["Ga", 0.5, 0.25, 0.1865], ["Ga", 0.75, 0.0, 0.1865], ["Ga", 0.5, 0.75, 0.1865], ["Ga", 0.75, 0.5, 0.1865], ["Sb", 0.125, 0.125, 0.1399], ["Sb", 0.375, 0.375, 0.1399], ["Sb", 0.125, 0.625, 0.1399], ["Sb", 0.375, 0.875, 0.1399], ["Sb", 0.625, 0.125, 0.1399], ["Sb", 0.875, 0.375, 0.1399], ["Sb", 0.625, 0.625, 0.1399], ["Sb", 0.875, 0.875, 0.1399], ["Ga", 0.9981, 0.0051, 0.0919], ["Ga", 0.2507, 0.2488, 0.0932], ["Ga", 0.9954, 0.5021, 0.0915], ["Ga", 0.2578, 0.7375, 0.0932], ["Ga", 0.4974, 0.0054, 0.0924], ["Ga", 0.7541, 0.249, 0.093], ["Ga", 0.5044, 0.4994, 0.0932], ["Ga", 0.7439, 0.7533, 0.0915], ["Sb", 0.1096, 0.3595, 0.0505], ["Sb", 0.3698, 0.1198, 0.0436], ["Sb", 0.1371, 0.878, 0.0535], ["Sb", 0.3798, 0.616, 0.0443], ["Sb", 0.6587, 0.4013, 0.0509], ["Sb", 0.8714, 0.1258, 0.041], ["Sb", 0.6116, 0.8738, 0.0445], ["Sb", 0.8639, 0.6285, 0.0431], ["Ga", 0.004, 0.2346, 0.9883], ["Ga", 0.2986, 0.9185, 0.9975], ["Ga", 0.9825, 0.7868, 0.0107], ["Ga", 0.2286, 0.4864, 0.0053], ["Ga", 0.5184, 0.2664, 0.0238], ["Ga", 0.7543, 0.9747, 0.9972], ["Ga", 0.452, 0.7834, 0.9956], ["Ga", 0.7804, 0.5324, 0.9739], ["O", 0.3415, 0.7548, 0.5046], ["O", 0.2337, 0.9654, 0.5264], ["O", 0.9993, 0.9588, 0.5169], ["O", 0.0256, 0.7646, 0.6435], ["Al", 0.2489, 0.9826, 0.8472], ["O", 0.28, 0.9898, 0.7143], ["Al", 0.7871, 0.7871, 0.8649], ["Al", 0.5487, 0.7796, 0.9009], ["Al", 0.9277, 0.1379, 0.9002], ["O", 0.8507, 0.7668, 0.8165], ["O", 0.6793, 0.2848, 0.9049], ["O", 0.9802, 0.637, 0.8632], ["O", 0.7558, 0.9783, 0.9375], ["Al", 0.1174, 0.6705, 0.6661], ["O", 0.0174, 0.3431, 0.648], ["Al", 0.1574, 0.6891, 0.9534], ["Al", 0.5963, 0.3735, 0.9291], ["Al", 0.2602, 0.5388, 0.8202], ["Al", 0.1836, 0.2877, 0.9412], ["O", 0.3467, 0.2543, 0.8412], ["O", 0.8965, 0.2115, 0.7732], ["O", 0.0933, 0.925, 0.7334], ["O", 0.7983, 0.2538, 0.519], ["O", 0.6465, 0.0671, 0.5853], ["Al", 0.6243, 0.2984, 0.6664], ["O", 0.9874, 0.02, 0.9249], ["Al", 0.7011, 0.5735, 0.8938], ["Al", 0.4576, 0.5251, 0.6009], ["O", 0.1638, 0.2803, 0.8877], ["O", 0.5138, 0.3156, 0.9709], ["O", 0.4535, 0.3412, 0.5091], ["O", 0.0865, 0.1196, 0.575], ["Al", 0.2636, 0.6916, 0.5854], ["O", 0.6327, 0.2835, 0.5686], ["Al", 0.8981, 0.0953, 0.6634], ["O", 0.5255, 0.9728, 0.7215], ["O", 0.0888, 0.1353, 0.7405], ["O", 0.9833, 0.4327, 0.8842], ["Al", 0.1, 0.5472, 0.8775], ["Al", 0.3193, 0.8833, 0.6335], ["O", 0.7405, 0.9124, 0.8486], ["Al", 0.3012, 0.7358, 0.8773], ["O", 0.5822, 0.5084, 0.5727], ["Al", 0.9153, 0.5096, 0.8397], ["Al", 0.0741, 0.4549, 0.782], ["O", 0.2913, 0.2148, 0.7422], ["O", 0.8292, 0.4522, 0.6828], ["O", 0.0725, 0.8944, 0.5871], ["Al", 0.6545, 0.2378, 0.8566], ["Al", 0.3396, 0.8803, 0.5331], ["O", 0.3985, 0.6169, 0.7182], ["Al", 0.3948, 0.8069, 0.7982], ["O", 0.1681, 0.1601, 0.6676], ["Al", 0.9544, 0.679, 0.9185], ["O", 0.1012, 0.1303, 0.4846], ["O", 0.3618, 0.5025, 0.6405], ["O", 0.6369, 0.5736, 0.7088], ["O", 0.0714, 0.3646, 0.9607], ["O", 0.6766, 0.7179, 0.8856], ["O", 0.3678, 0.054, 0.861], ["Al", 0.8826, 0.3911, 0.5252], ["Al", 0.4112, 0.631, 0.5148], ["O", 0.1245, 0.2839, 0.7981], ["Al", 0.6545, 0.5608, 0.5312], ["O", 0.3208, 0.8273, 0.5843], ["Al", 0.8045, 0.6902, 0.5818], ["Al", 0.4402, 0.3545, 0.8488], ["O", 0.837, 0.4121, 0.6082], ["O", 0.6026, 0.1019, 0.8591], ["O", 0.2157, 0.3829, 0.6787], ["O", 0.4677, 0.3742, 0.902], ["O", 0.5451, 0.5895, 0.4982], ["O", 0.1793, 0.7073, 0.7117], ["O", 0.5612, 0.9213, 0.8904], ["Al", 0.2805, 0.6559, 0.7499], ["O", 0.9828, 0.5057, 0.5183], ["O", 0.3625, 0.2565, 0.653], ["Al", 0.4967, 0.0034, 0.852], ["O", 0.7823, 0.8968, 0.5016], ["Al", 0.2969, 0.3759, 0.6302], ["Al", 0.2134, 0.8539, 0.7194], ["O", 0.8805, 0.8871, 0.9889], ["O", 0.1825, 0.0607, 0.8858], ["O", 0.4873, 0.9238, 0.8067], ["O", 0.7559, 0.4612, 0.5385], ["O", 0.189, 0.4648, 0.5488], ["Al", 0.0699, 0.3134, 0.8475], ["Al", 0.651, 0.4714, 0.8185], ["O", 0.56, 0.5574, 0.789], ["Al", 0.6326, 0.5703, 0.6541], ["Al", 0.3209, 0.4033, 0.5289], ["O", 0.0782, 0.5911, 0.9266], ["Al", 0.492, 0.2907, 0.5571], ["O", 0.1935, 0.8942, 0.6588], ["O", 0.2019, 0.5412, 0.77], ["O", 0.393, 0.3854, 0.5802], ["O", 0.5106, 0.6317, 0.6377], ["O", 0.5778, 0.3413, 0.8295], ["Al", 0.6841, 0.1076, 0.6354], ["Al", 0.8699, 0.9338, 0.5395], ["O", 0.3885, 0.8113, 0.6722], ["Al", 0.8797, 0.1359, 0.8223], ["O", 0.879, 0.8154, 0.5731], ["O", 0.7688, 0.24, 0.8257], ["O", 0.2354, 0.2879, 0.5175], ["O", 0.7486, 0.4359, 0.7748], ["O", 0.3789, 0.6166, 0.5673], ["Al", 0.0791, 0.425, 0.6841], ["Al", 0.2834, 0.1777, 0.8789], ["O", 0.7813, 0.0247, 0.6551], ["O", 0.0145, 0.0131, 0.6671], ["O", 0.3824, 0.4797, 0.8358], ["O", 0.2634, 0.7457, 0.927], ["O", 0.1288, 0.6819, 0.5649], ["Al", 0.831, 0.3276, 0.7919], ["O", 0.641, 0.337, 0.7149], ["O", 0.9233, 0.001, 0.8005], ["O", 0.0326, 0.5534, 0.6653], ["Al", 0.4106, 0.9507, 0.6964], ["O", 0.5224, 0.7641, 0.7632], ["O", 0.4479, 0.7124, 0.8683], ["O", 0.8893, 0.8068, 0.9016], ["O", 0.1374, 0.4579, 0.8361], ["Al", 0.3926, 0.3246, 0.9426], ["O", 0.1262, 0.1644, 0.9648], ["O", 0.7156, 0.9139, 0.7647], ["O", 0.9834, 0.1933, 0.8547], ["O", 0.984, 0.5775, 0.7928], ["Al", 0.5775, 0.9006, 0.7618], ["O", 0.8856, 0.3841, 0.4701], ["O", 0.2995, 0.8045, 0.7576], ["Al", 0.5311, 0.6302, 0.7441], ["O", 0.525, 0.7509, 0.9508], ["Al", 0.6961, 0.0077, 0.8861], ["Al", 0.8714, 0.3134, 0.6509], ["O", 0.7501, 0.621, 0.6273], ["O", 0.4659, 0.9509, 0.5278], ["O", 0.7425, 0.2426, 0.6421], ["Al", 0.8842, 0.5338, 0.6368], ["Al", 0.1125, 0.9942, 0.5492], ["O", 0.1339, 0.6235, 0.4815], ["O", 0.8427, 0.0748, 0.5539], ["O", 0.3172, 0.2108, 0.9304], ["Al", 0.9484, 0.3817, 0.9337], ["O", 0.1876, 0.3035, 0.6019], ["Al", 0.9512, 0.1669, 0.5655], ["O", 0.6573, 0.5013, 0.9399], ["O", 0.909, 0.2144, 0.6936], ["O", 0.445, 0.1591, 0.5771], ["Al", 0.4307, 0.1449, 0.6321], ["O", 0.8309, 0.6064, 0.9264], ["Al", 0.9925, 0.2397, 0.7367], ["O", 0.8183, 0.0859, 0.8726], ["Al", 0.2638, 0.2502, 0.6939], ["Al", 0.985, 0.7112, 0.8137], ["Al", 0.1333, 0.3285, 0.5532], ["O", 0.038, 0.3836, 0.7336], ["O", 0.9907, 0.3019, 0.5484], ["O", 0.9297, 0.6239, 0.5937], ["Al", 0.8111, 0.9052, 0.8009], ["O", 0.246, 0.6718, 0.6377], ["O", 0.864, 0.4152, 0.9736], ["Al", 0.5289, 0.0559, 0.5551], ["O", 0.584, 0.5367, 0.863], ["O", 0.0665, 0.8218, 0.8068], ["O", 0.3951, 0.0076, 0.6422], ["Al", 0.4749, 0.5938, 0.8341], ["O", 0.7256, 0.6843, 0.536], ["O", 0.2008, 0.9452, 0.96], ["Al", 0.195, 0.1738, 0.7776], ["O", 0.7751, 0.5139, 0.8496], ["O", 0.5595, 0.1698, 0.6533], ["O", 0.1777, 0.0373, 0.8037], ["O", 0.362, 0.6557, 0.8008], ["Al", 0.3816, 0.6484, 0.6654], ["O", 0.6013, 0.1098, 0.5119], ["O", 0.2807, 0.3952, 0.9624], ["Al", 0.0105, 0.7516, 0.5886], ["Al", 0.6958, 0.408, 0.5883], ["Al", 0.8923, 0.9161, 0.9361], ["Al", 0.7204, 0.4508, 0.7215], ["Al", 0.131, 0.0429, 0.9353], ["Al", 0.1378, 0.0446, 0.7021], ["Al", 0.1066, 0.5713, 0.5296], ["O", 0.9374, 0.1823, 0.6193], ["Al", 0.0632, 0.9031, 0.64], ["O", 0.1843, 0.6267, 0.9989], ["Al", 0.0881, 0.2198, 0.628], ["O", 0.2965, 0.8473, 0.8421], ["O", 0.6186, 0.426, 0.6383], ["O", 0.9499, 0.3893, 0.8115], ["O", 0.9212, 0.2373, 0.9369], ["O", 0.2163, 0.6272, 0.8604], ["Al", 0.7132, 0.1593, 0.5451], ["O", 0.3493, 0.5124, 0.4957], ["O", 0.0279, 0.7619, 0.9572], ["Al", 0.062, 0.9516, 0.7856]]}, "structure_after_r2scan": {"lattice_angstrom": [[12.272, 0.0, 0.0], [0.0, 12.272, 0.0], [0.0, 0.0, 32.894]], "sites_fractional": [["Ga", 0.0289, 0.017, 0.4623], ["Ga", 0.2136, 0.2178, 0.4665], ["Ga", 0.9921, 0.4988, 0.4583], ["Ga", 0.2418, 0.7122, 0.457], ["Ga", 0.5282, 0.0169, 0.4721], ["Ga", 0.7961, 0.2695, 0.4607], ["Ga", 0.4869, 0.4629, 0.4667], ["Ga", 0.7535, 0.7667, 0.4811], ["Sb", 0.1273, 0.372, 0.4182], ["Sb", 0.3783, 0.1248, 0.4264], ["Sb", 0.1362, 0.872, 0.42], ["Sb", 0.3843, 0.6074, 0.4118], ["Sb", 0.6336, 0.367, 0.4211], ["Sb", 0.8789, 0.1127, 0.4177], ["Sb", 0.6211, 0.8657, 0.4255], ["Sb", 0.8689, 0.6432, 0.4239], ["Ga", 0.9993, 0.2488, 0.3726], ["Ga", 0.2571, 0.0019, 0.3743], ["Ga", 0.0018, 0.755, 0.374], ["Ga", 0.2454, 0.4944, 0.3703], ["Ga", 0.499, 0.2483, 0.3747], ["Ga", 0.7431, 0.9921, 0.3743], ["Ga", 0.4989, 0.7513, 0.3723], ["Ga", 0.7509, 0.5062, 0.3754], ["Sb", 0.125, 0.125, 0.3264], ["Sb", 0.375, 0.375, 0.3264], ["Sb", 0.125, 0.625, 0.3264], ["Sb", 0.375, 0.875, 0.3264], ["Sb", 0.625, 0.125, 0.3264], ["Sb", 0.875, 0.375, 0.3264], ["Sb", 0.625, 0.625, 0.3264], ["Sb", 0.875, 0.875, 0.3264], ["Ga", 0.0, 0.0, 0.2798], ["Ga", 0.25, 0.25, 0.2798], ["Ga", 0.0, 0.5, 0.2798], ["Ga", 0.25, 0.75, 0.2798], ["Ga", 0.5, 0.0, 0.2798], ["Ga", 0.75, 0.25, 0.2798], ["Ga", 0.5, 0.5, 0.2798], ["Ga", 0.75, 0.75, 0.2798], ["Sb", 0.125, 0.375, 0.2332], ["Sb", 0.375, 0.125, 0.2332], ["Sb", 0.125, 0.875, 0.2332], ["Sb", 0.375, 0.625, 0.2332], ["Sb", 0.625, 0.375, 0.2332], ["Sb", 0.875, 0.125, 0.2332], ["Sb", 0.625, 0.875, 0.2332], ["Sb", 0.875, 0.625, 0.2332], ["Ga", 0.0, 0.25, 0.1865], ["Ga", 0.25, 0.0, 0.1865], ["Ga", 0.0, 0.75, 0.1865], ["Ga", 0.25, 0.5, 0.1865], ["Ga", 0.5, 0.25, 0.1865], ["Ga", 0.75, 0.0, 0.1865], ["Ga", 0.5, 0.75, 0.1865], ["Ga", 0.75, 0.5, 0.1865], ["Sb", 0.125, 0.125, 0.1399], ["Sb", 0.375, 0.375, 0.1399], ["Sb", 0.125, 0.625, 0.1399], ["Sb", 0.375, 0.875, 0.1399], ["Sb", 0.625, 0.125, 0.1399], ["Sb", 0.875, 0.375, 0.1399], ["Sb", 0.625, 0.625, 0.1399], ["Sb", 0.875, 0.875, 0.1399], ["Ga", 0.9959, 0.006, 0.0929], ["Ga", 0.2539, 0.2447, 0.0931], ["Ga", 0.9943, 0.5021, 0.0917], ["Ga", 0.2531, 0.7452, 0.0941], ["Ga", 0.5028, 0.001, 0.092], ["Ga", 0.7528, 0.2511, 0.0927], ["Ga", 0.5017, 0.495, 0.0917], ["Ga", 0.7457, 0.7521, 0.0916], ["Sb", 0.1079, 0.3532, 0.0503], ["Sb", 0.3759, 0.1195, 0.043], ["Sb", 0.1436, 0.8905, 0.0533], ["Sb", 0.3744, 0.6394, 0.0385], ["Sb", 0.6619, 0.408, 0.0486], ["Sb", 0.8691, 0.1184, 0.0399], ["Sb", 0.6122, 0.865, 0.0432], ["Sb", 0.8713, 0.6315, 0.0433], ["Ga", 0.0175, 0.2155, 0.9914], ["Ga", 0.3044, 0.9367, 0.9974], ["Ga", 0.9951, 0.7885, 0.0123], ["Ga", 0.2105, 0.4478, 0.9927], ["Ga", 0.5305, 0.261, 0.0249], ["Ga", 0.7619, 0.9626, 0.9965], ["Ga", 0.4524, 0.7998, 0.9878], ["Ga", 0.8099, 0.5302, 0.9735], ["O", 0.347, 0.7571, 0.5029], ["O", 0.2355, 0.9653, 0.5232], ["O", 0.0006, 0.9607, 0.5147], ["O", 0.0411, 0.7668, 0.6421], ["Al", 0.2648, 0.9737, 0.8443], ["O", 0.2958, 0.9801, 0.7139], ["Al", 0.8146, 0.7833, 0.867], ["Al", 0.572, 0.7782, 0.8987], ["Al", 0.9419, 0.1459, 0.9006], ["O", 0.8741, 0.7627, 0.8179], ["O", 0.7084, 0.2741, 0.9037], ["O", 0.0084, 0.636, 0.8642], ["O", 0.7683, 0.9748, 0.9366], ["Al", 0.129, 0.6716, 0.6658], ["O", 0.0257, 0.3421, 0.6472], ["Al", 0.189, 0.6822, 0.9557], ["Al", 0.6268, 0.3602, 0.9298], ["Al", 0.285, 0.5331, 0.8195], ["Al", 0.2157, 0.2719, 0.9387], ["O", 0.3807, 0.2499, 0.8422], ["O", 0.9222, 0.2089, 0.773], ["O", 0.1056, 0.9204, 0.7318], ["O", 0.8048, 0.2538, 0.5182], ["O", 0.6502, 0.0685, 0.584], ["Al", 0.6335, 0.3001, 0.6655], ["O", 0.9991, 0.0261, 0.9251], ["Al", 0.7267, 0.5687, 0.8934], ["Al", 0.4638, 0.5279, 0.5991], ["O", 0.1917, 0.2681, 0.8854], ["O", 0.5499, 0.2853, 0.9695], ["O", 0.4581, 0.3435, 0.5068], ["O", 0.0914, 0.1196, 0.5732], ["Al", 0.27, 0.6956, 0.5842], ["O", 0.6379, 0.2848, 0.5667], ["Al", 0.9036, 0.095, 0.6618], ["O", 0.5436, 0.9586, 0.7186], ["O", 0.1049, 0.1297, 0.7363], ["O", 0.01, 0.4334, 0.8841], ["Al", 0.1269, 0.5425, 0.8774], ["Al", 0.3257, 0.8901, 0.6315], ["O", 0.7671, 0.9083, 0.8505], ["Al", 0.3261, 0.7305, 0.8778], ["O", 0.5876, 0.5086, 0.5711], ["Al", 0.9416, 0.5068, 0.8401], ["Al", 0.0954, 0.4506, 0.7812], ["O", 0.3076, 0.2083, 0.738], ["O", 0.8414, 0.4512, 0.6809], ["O", 0.0743, 0.8952, 0.584], ["Al", 0.6788, 0.2329, 0.855], ["Al", 0.3427, 0.8828, 0.5311], ["O", 0.4138, 0.6157, 0.7163], ["Al", 0.4171, 0.798, 0.7986], ["O", 0.1781, 0.1578, 0.6642], ["Al", 0.9833, 0.6765, 0.9201], ["O", 0.103, 0.1322, 0.4829], ["O", 0.3679, 0.5044, 0.6386], ["O", 0.6506, 0.5712, 0.7073], ["O", 0.1234, 0.3803, 0.9525], ["O", 0.702, 0.7152, 0.8872], ["O", 0.3847, 0.0463, 0.856], ["Al", 0.8882, 0.3923, 0.5243], ["Al", 0.4171, 0.6341, 0.5138], ["O", 0.1503, 0.2756, 0.7971], ["Al", 0.6596, 0.561, 0.5296], ["O", 0.3252, 0.8321, 0.5825], ["Al", 0.8118, 0.689, 0.5805], ["Al", 0.4683, 0.3528, 0.8507], ["O", 0.8445, 0.411, 0.6061], ["O", 0.6218, 0.0989, 0.8565], ["O", 0.2242, 0.3814, 0.6767], ["O", 0.496, 0.367, 0.9042], ["O", 0.5502, 0.5926, 0.4968], ["O", 0.1956, 0.7078, 0.7113], ["O", 0.5803, 0.9193, 0.8876], ["Al", 0.2988, 0.6509, 0.7491], ["O", 0.9876, 0.5075, 0.517], ["O", 0.3704, 0.2584, 0.6498], ["Al", 0.5162, 0.0001, 0.8489], ["O", 0.7809, 0.8974, 0.5023], ["Al", 0.3039, 0.3775, 0.6278], ["Al", 0.2288, 0.8507, 0.7242], ["O", 0.8945, 0.8834, 0.9872], ["O", 0.2013, 0.0504, 0.8837], ["O", 0.5069, 0.9175, 0.8048], ["O", 0.7615, 0.462, 0.5371], ["O", 0.1942, 0.4663, 0.5467], ["Al", 0.0974, 0.3064, 0.8459], ["Al", 0.676, 0.4692, 0.8176], ["O", 0.5812, 0.5507, 0.7877], ["Al", 0.6409, 0.5693, 0.6527], ["Al", 0.3261, 0.4047, 0.5268], ["O", 0.1108, 0.5881, 0.927], ["Al", 0.4977, 0.2936, 0.5548], ["O", 0.2003, 0.9209, 0.6535], ["O", 0.2234, 0.5351, 0.7694], ["O", 0.3985, 0.3882, 0.578], ["O", 0.5197, 0.6316, 0.6364], ["O", 0.6038, 0.3405, 0.8302], ["Al", 0.6897, 0.1087, 0.634], ["Al", 0.8734, 0.9341, 0.5387], ["O", 0.3941, 0.8115, 0.6691], ["Al", 0.9008, 0.1344, 0.8218], ["O", 0.8848, 0.8142, 0.572], ["O", 0.7909, 0.2377, 0.8234], ["O", 0.2405, 0.2892, 0.5158], ["O", 0.7715, 0.4329, 0.7733], ["O", 0.386, 0.6216, 0.5664], ["Al", 0.0884, 0.4247, 0.6828], ["Al", 0.309, 0.1679, 0.8753], ["O", 0.7861, 0.0254, 0.6536], ["O", 0.0178, 0.0114, 0.6661], ["O", 0.4065, 0.4756, 0.8375], ["O", 0.2935, 0.7397, 0.9285], ["O", 0.1361, 0.6833, 0.5634], ["Al", 0.8562, 0.3261, 0.7906], ["O", 0.6534, 0.3387, 0.7138], ["O", 0.9405, 0.9984, 0.8004], ["O", 0.0448, 0.5543, 0.665], ["Al", 0.4257, 0.9455, 0.6943], ["O", 0.5411, 0.7562, 0.7627], ["O", 0.4722, 0.7105, 0.8656], ["O", 0.9186, 0.8057, 0.9035], ["O", 0.1626, 0.4522, 0.8355], ["Al", 0.4263, 0.2986, 0.9428], ["O", 0.1442, 0.1615, 0.9636], ["O", 0.7331, 0.9068, 0.7662], ["O", 0.0021, 0.1943, 0.8551], ["O", 0.0088, 0.5754, 0.7935], ["Al", 0.5958, 0.8921, 0.7601], ["O", 0.8892, 0.3849, 0.4693], ["O", 0.3173, 0.7973, 0.7596], ["Al", 0.5465, 0.6232, 0.743], ["O", 0.5404, 0.7546, 0.9485], ["Al", 0.7137, 0.0062, 0.885], ["Al", 0.8801, 0.3126, 0.6492], ["O", 0.7577, 0.619, 0.6256], ["O", 0.4684, 0.9544, 0.5258], ["O", 0.7503, 0.2431, 0.6407], ["Al", 0.8911, 0.5324, 0.635], ["Al", 0.1152, 0.9951, 0.5464], ["O", 0.1381, 0.6265, 0.4801], ["O", 0.8469, 0.0753, 0.5533], ["O", 0.3443, 0.1913, 0.9275], ["Al", 0.9879, 0.3878, 0.9347], ["O", 0.1933, 0.3057, 0.5998], ["Al", 0.956, 0.168, 0.5637], ["O", 0.6901, 0.4885, 0.939], ["O", 0.9163, 0.2133, 0.6924], ["O", 0.4511, 0.1621, 0.5753], ["Al", 0.4402, 0.147, 0.6302], ["O", 0.8577, 0.6042, 0.9256], ["Al", 0.0079, 0.2342, 0.7331], ["O", 0.8351, 0.089, 0.8729], ["Al", 0.2733, 0.2486, 0.6908], ["Al", 0.0089, 0.7088, 0.8144], ["Al", 0.1387, 0.3306, 0.5513], ["O", 0.0534, 0.3795, 0.7328], ["O", 0.9965, 0.3031, 0.5471], ["O", 0.9381, 0.6244, 0.5932], ["Al", 0.8302, 0.8996, 0.8018], ["O", 0.2545, 0.6757, 0.6364], ["O", 0.9148, 0.4302, 0.9762], ["Al", 0.5336, 0.0577, 0.5534], ["O", 0.6094, 0.5361, 0.8622], ["O", 0.0873, 0.8213, 0.806], ["O", 0.4094, 0.0089, 0.641], ["Al", 0.4989, 0.5888, 0.833], ["O", 0.7324, 0.6836, 0.5348], ["O", 0.2031, 0.9376, 0.9589], ["Al", 0.2111, 0.1655, 0.7728], ["O", 0.8008, 0.511, 0.8489], ["O", 0.5672, 0.1722, 0.6526], ["O", 0.1948, 0.0315, 0.8008], ["O", 0.3844, 0.6459, 0.7994], ["Al", 0.3912, 0.6505, 0.6637], ["O", 0.6062, 0.1104, 0.5102], ["O", 0.3181, 0.362, 0.9679], ["Al", 0.0179, 0.7517, 0.5874], ["Al", 0.7022, 0.4085, 0.5865], ["Al", 0.9058, 0.9202, 0.9354], ["Al", 0.7357, 0.4496, 0.7205], ["Al", 0.1445, 0.0395, 0.9325], ["Al", 0.1517, 0.0353, 0.6964], ["Al", 0.112, 0.5729, 0.5279], ["O", 0.9443, 0.1828, 0.6179], ["Al", 0.069, 0.9069, 0.6368], ["O", 0.2429, 0.5976, 0.9965], ["Al", 0.0958, 0.2194, 0.6256], ["O", 0.3161, 0.8394, 0.842], ["O", 0.6272, 0.4261, 0.6368], ["O", 0.9747, 0.3867, 0.8114], ["O", 0.9534, 0.2456, 0.9384], ["O", 0.243, 0.6213, 0.8606], ["Al", 0.7179, 0.1599, 0.5437], ["O", 0.3545, 0.5161, 0.495], ["O", 0.0558, 0.7444, 0.9629], ["Al", 0.0764, 0.9497, 0.7838]]}, "definitions": "The barrier for holes is the channel's valence edge less the insulator's, and that for electrons is the insulator's conduction edge less the channel's. By our own rule, the glass's valence edge passes over one filled level for every 20 anions, which in oxides usually puts it 0.2 to 0.7 eV under the highest, and with nitrogen can put it further. Its conduction edge passes over up to as many empty levels that are spread over fewer than ten atoms.", "run_times": ["r²SCAN and HSE06 on the channel's crystal in our DFT code (8 atoms): 64 s on 16 vCPUs (AMD EPYC).", "melt, quench and vibrations of the glass with PET-MAD, 6 runs (125 atoms): 1,840 to 2,189 s each on 4 vCPUs (Intel Xeon).", "r²SCAN relaxation of the glass in our DFT code, 6 runs (125 atoms): 111 to 282 s each on 16 vCPUs (AMD EPYC, Intel Xeon).", "levels of the glass in our DFT code, once with HSE06 and twice with dielectric-dependent PBE0, 6 runs (125 atoms): 141 to 354 s each on 16 vCPUs (AMD EPYC, Intel Xeon).", "melt and quench of the insulator on the channel with PET-MAD, 10 runs (285 atoms): 723 to 1,754 s each on 16 vCPUs (AMD EPYC, Intel Xeon).", "r²SCAN relaxation of the stack in our DFT code, 10 runs (285 atoms): 217 to 1,145 s each on 16 vCPUs (AMD EPYC, Intel Xeon)."]}